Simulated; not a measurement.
{"formula": "CoPdRhS4", "space_group": "Imma", "property": "plasma frequency and Fermi velocity", "method": {"name": "r²SCAN", "program": "The DFT code and BoltzTraP2 26.3.1", "known_error": "In our tests on 28 metals, its plasma frequencies missed the measured ones by 13% in the median and were mostly too high, most of all in the magnets Fe and FeSn, at 1.7 and 2.6 times the measured."}, "notes": ["BoltzTraP2 interpolated the bands from 1000 irreducible k-points. The sums over the Fermi surface are at 300 K, without spin–orbit coupling. The plasma frequency is Drude's, unscreened. All electrons are taken to have one mean free path λ, which isn't calculated. Correlations that make electrons heavier are left out."], "structure": {"cell": {"a": 6.804, "b": 7.063, "c": 9.578}, "sites": [["Co", "4c", 0.25, 0.25, 0.25], ["Pd", "4e", 0, 0.25, 0.6322], ["Rh", "4a", 0, 0, 0], ["S", "8h", 0, 0.0374, 0.2451], ["S", "8i", 0.2268, 0.25, 0.0149]], "relaxed_in": "r²SCAN", "starting_structure": "a calculated one from the Alexandria database"}, "values": {"plasma_frequency_eV": 2.43, "rms_fermi_velocity_1e5_m_per_s": 2.82, "resistivity_times_mean_free_path_1e-16_ohm_m2": 26.1, "lowest_plasma_frequency_eV": 2.01, "highest_plasma_frequency_eV": 2.97, "resistivity_times_mean_free_path_along_best_axis_1e-16_ohm_m2": 17.8, "resistivity_times_mean_free_path_along_worst_axis_1e-16_ohm_m2": 39.8}, "ground_state": {"method": "r²SCAN", "program": "dft", "energy_above_hull_meV_per_atom": 45, "magnetic_order": "none"}, "notes_on_the_results": {"notes": ["The plasma frequency is 2.97 eV along b, 2.20 along c and 2.01 along a, with a root mean square of 2.43. On their own k-mesh, these sums have 0.47 states per eV and atom at the Fermi level.", "The resistivity times λ is 17.8 × 10⁻¹⁶ Ω m² along b, 29.6 along c and 39.8 along a, with a harmonic mean of 26.1."]}, "run_times": {"this_property": ["r²SCAN single point with band energies, 7 runs (14 atoms, 192 k-points): from 9 s (bands at 64 k-points) to 29 s (bands at 1,000 k-points) on 16 vCPUs (AMD EPYC), summing to 2.6 min.", "BoltzTraP2, band interpolation and Boltzmann transport, 4 runs (14 atoms, 6 bands): from 3 s (64 irreducible k-points) to 10 s (1,000 irreducible k-points) on 4 vCPUs (AMD EPYC), summing to 21 s.", "Together these used 43 vCPU-minutes."]}}